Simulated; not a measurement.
{"formula": "CsI2", "space_group": "C2/m", "property": "refractive index and optical absorption", "method": {"name": "r²SCAN+rVV10 by independent particles, moved to HSE06's gap, without excitons, local fields, phonons or spin–orbit coupling", "program": "dft", "known_error": "In our tests on 54 crystals with direct gaps over 1.2 eV, it missed the refractive index measured below the gap by 3% on average, while Abbe numbers were about a quarter too high, and absorption near the edge was often only half the measured."}, "notes": ["Local fields, which are strong in a molecule or a molecular ion, would lower the index most along its bonds, and can halve the birefringence. If p, d or f levels of I form a band edge, spin–orbit coupling mixes them, which can shrink the spread between polarisations.", "The onsets share the error of HSE06's gap. In our tests on 150 semiconductors to which it gave 1 to 4 eV, HSE06 missed the measured gap by 0.3 eV on average, and was up to about 1 eV too narrow in ionic ones.", "Coordinates of k are in the reciprocal axes of the conventional cell.", "The remaining notes are on the crystal's structure and ground state.", "The gap of a halide in r²SCAN+rVV10 is typically 25 to 35% too narrow, by our tests."], "caution": "Some of these results are doubtful; see the notes after them.", "structure": {"cell": {"a": 9.924, "b": 7.042, "c": 9.447, "beta": 90.44}, "sites": [["Cs", "4i", 0.2244, 0, 0.2346], ["I", "4i", 0.1512, 0, 0.8373], ["I", "4i", 0.3946, 0, 0.6056]], "relaxed_in": "r²SCAN+rVV10", "starting_structure": "a calculated one from the Alexandria database"}, "values": {"refractive_index_at_long_wavelengths": 2.23, "electronic_permittivity": 5.55, "refractive_index_at_589_nm": 2.99, "refractive_index_at_589_nm_by_polarisation": {"at 43° from a": 5.5, "at 44° from c": 1.74, "along b": 1.74}, "birefringence_at_long_wavelengths": 1.594, "birefringence_at_589_nm": 3.767, "abbe_number": null, "onset_of_direct_absorption_at_1_per_μm_eV": 2.03, "onset_above_band_gap_eV": 0.04, "onset_of_direct_absorption_at_10_per_μm_eV": 2.03, "direct_absorption_at_589_nm_per_μm": 51, "efficiency_of_an_ideal_solar_cell_0.5_μm_thick_by_direct_absorption_percent": 21.1}, "ground_state": {"method": "r²SCAN+rVV10", "program": "dft", "energy_above_hull_meV_per_atom": 51, "magnetic_order": "none"}, "notes_on_the_results": {"notes": ["Every transition is moved up by 0.35 eV, which makes the least direct gap 2.03 eV, as in HSE06. The band gap in HSE06 is 1.99 eV, and without phonons nothing is absorbed between the two.", "The transition across r²SCAN+rVV10's least direct gap, at a point near k = (0, 0.38, 0.49), is allowed: its Kane energy 2|p|²/m is 5.04 eV, as a mean over polarisations.", "Some polarisation reaches 1 per μm at 2.03 eV, and each has done so by 5.24 eV. But they don't all reach it at once until 5.51 eV.", "Up to 9 eV, the mean ε₂, smoothed by 0.1 eV, has peaks of 20 at 2.1 eV and 4.7 at 7.5 eV.", "Light of 589 nm lies above the direct gap, so the index there is the real part of a complex one, which we haven't tested and which can change fast with the wavelength. The mean index doesn't rise from 656 nm to 486, where it is 3.24 and 1.79, so it has no Abbe number.", "The mean indices, the absorption, its onsets and the efficiency are from n and k averaged over the three principal polarisations, whose permittivities are the eigenvalues of the complex tensor. The electronic permittivity is the mean of those eigenvalues in the static limit, and so needn't be the mean index squared. At 589 nm the three polarisations have indices of 1.74, 1.74 and 5.50, and coefficients 4πk/λ of 0.01, 0.01 and 154 per μm. The onsets that are given for single polarisations are for linear ones, which needn't be these. Where the polarisations differ much, a real film or powder can be far from their mean, depending on its grains' size and orientation. Strong transitions at lower photon energies push at least one polarisation's ε₁ near or below zero there. Local fields and those transitions' lifetimes would move and weaken that resonance, so the values at this wavelength are only rough.", "Sunlight (AM1.5G) offers 14.9 mA/cm² above the band gap of 1.99 eV, of which a film 500 nm thick on a mirror, with no reflection at its front, absorbs 13.6. With only the radiative loss of a perfect absorber with that gap, a film's efficiency would be 21.1%.", "At photon energies where a polarisation has a negative ε₁ and an ε₂ under 0.05, it reflects light and hardly absorbs it, so its k counts as zero in the absorption, the onsets and the efficiency.", "Spin–orbit coupling, which is left out, narrows the least direct gap by 0.09 eV, and may move the onsets by as much."]}, "run_times": {"this_property": ["HSE06 single point with band energies (6 atoms, 36 k-points, bands at 6 k-points): 27 s on 16 vCPUs (Intel Xeon).", "r²SCAN+rVV10 single point with independent-particle optics (6 atoms, 48 k-points, 24-point k-mesh for the optics, 97 bands, k·p interpolation between the k-points): 70 s on 4 vCPUs (Intel Xeon).", "r²SCAN+rVV10 single point with independent-particle optics (6 atoms, 48 k-points, 1 k-point for the optics, 17 empty bands): 41 s on 4 vCPUs (Intel Xeon).", "Together these used 15 vCPU-minutes."]}}